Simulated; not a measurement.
{"material": "PdSn₄ with Co on 1 of 4 Pd sites and In on 5 of 16 Sn sites", "family": "alloyed compounds of solder joints and wire bonds", "design": {"compound": "PdSn4", "pad_additive": "Co", "pad_percent": 30, "solder_additive": "In", "solder_percent": 30}, "formula": "Pd3CoSn11In5", "started_from": "a measured structure of the plain compound (Solid State Sciences 6, 147, 2004; Crystallography Open Database 1536196)", "space_group_of_that_start": "Ccce", "method": "r²SCAN, at 0 K, with the cell and atoms relaxed and without spin–orbit coupling", "check_against_measurements": {"summary": "For plain compounds the change of volume passed its check against diffraction, where differences between two missed by 1.6 percentage points (root mean square, 106 crystals), or 2.1 for those of Fe and Co (19). So did an additive's effect on it in alloys without Fe or Co, missing by 0.8 in 10 series. The heat was compared with calorimetry on 52 crystals, and on 11 additions, whose effects it missed by 3.7 kJ for each mole of atoms, against a bar of 2.5, and the energy above rivals is unchecked.", "properties": {"change of volume": {"bar": "missed, with an error in an additive's effect of 1.01 percentage points in alloys with Fe or Co, the only ones that missed, against a bar of 1 and 1.7 for predicting no change", "least_change_taken_as_resolved": "2.2 percentage points"}, "heat of reaction": {"bar": "missed, with an error in a change of 11 kJ for each mole of atoms, against a bar of 8 and 27 for predicting no change", "least_change_taken_as_resolved": "11.1 kJ/mol of atoms"}}}, "warnings": "The compound is in the lowest of the ordered structures that were tried, which isn't always the one that is known, and it may form only when hot or under pressure. Most measured compounds of Cu, Ni, Fe and Co give out more heat than is calculated, so a positive heat needn't mean that one doesn't form. The rivals are the elements and a list of binary compounds, calculated in the same way, with no solid solutions or ternary compounds. Phonons aren't tested.", "volume_change_on_forming_from_the_solid_elements_percent": -2.74, "heat_of_formation_kJ_per_mole_of_atoms": -19.83, "energy_above_its_rivals_kJ_per_mole_of_atoms": 1.48, "rivals_lowest_mixture_by_shares_of_the_atoms": {"Sn": 0.414, "CoSn": 0.1, "Pd3In7": 0.357, "PdSn2": 0.129}, "largest_move_of_an_atom_on_relaxing_angstrom": 0.68, "largest_strain_of_the_cells_shape_percent": 4.8, "passes_the_test_of_stability": false, "test_of_stability": "On relaxing, no atom moves by over 0.6 Å and the cell's shape strains by at most 12%. The crystal also lies at most 5 kJ for each mole of atoms above its rivals, or, if the compound without additives already lies above its own rivals, at most 5 kJ more than that.", "volume_cubic_angstrom_per_atom": 23.827, "density_g_per_cm3": 7.868, "structure_before_relaxing": {"cell_angstrom": [[6.5635, 0.0, 0.0], [3.1583, 8.5008, 0.0], [3.1583, -1.0935, 8.4302]], "symbols": ["Co", "Pd", "Sn", "Sn", "Sn", "Sn", "Sn", "In", "Sn", "In", "Pd", "Pd", "In", "In", "In", "Sn", "Sn", "Sn", "Sn", "Sn"], "fractional_positions": [[0.0, 0.25, 0.25], [0.0, 0.25, 0.75], [0.7466, 0.5628, 0.2327], [0.2534, 0.4372, 0.2673], [0.2534, 0.2673, 0.9372], [0.7466, 0.2327, 0.0628], [0.2534, 0.606, 0.9361], [0.7466, 0.894, 0.0639], [0.7466, 0.5639, 0.894], [0.2534, 0.4361, 0.606], [0.0, 0.75, 0.75], [-0.0, 0.75, 0.25], [0.7466, 0.0628, 0.7327], [0.2534, 0.9372, 0.7673], [0.2534, 0.7673, 0.4372], [0.7466, 0.7327, 0.5628], [0.2534, 0.106, 0.4361], [0.7466, 0.394, 0.5639], [0.7466, 0.0639, 0.394], [0.2534, 0.9361, 0.106]]}, "structure_after_relaxing": {"cell_angstrom": [[6.7929, -0.1483, -0.1472], [3.0779, 8.2849, -0.0147], [3.1044, -1.0926, 8.3257]], "symbols": ["Co", "Pd", "Sn", "Sn", "Sn", "Sn", "Sn", "In", "Sn", "In", "Pd", "Pd", "In", "In", "In", "Sn", "Sn", "Sn", "Sn", "Sn"], "fractional_positions": [[-0.00866, 0.25358, 0.24886], [-0.01254, 0.25517, 0.75395], [0.74629, 0.55499, 0.23507], [0.2567, 0.42808, 0.19383], [0.25653, 0.19274, 0.93969], [0.75065, 0.23966, 0.06946], [0.26132, 0.67855, 0.9377], [0.73695, 0.89122, 0.06479], [0.7393, 0.56636, 0.89446], [0.2736, 0.43074, 0.67544], [-0.00838, 0.74931, 0.75214], [-0.01312, 0.75182, 0.25471], [0.7345, 0.06579, 0.74066], [0.26481, 0.93256, 0.69195], [0.27069, 0.69115, 0.43329], [0.74405, 0.74324, 0.56582], [0.25429, 0.17484, 0.4338], [0.75185, 0.38496, 0.55205], [0.74562, 0.07319, 0.38359], [0.25553, 0.94205, 0.1787]]}, "additives_sites": "One ordered arrangement, the lowest that the learned potential PET-MAD found on relaxing candidates. It also gave the starting volume.", "run_times": ["search of arrangements with the learned potential PET-MAD (20 atoms): 69 s on 16 vCPUs (Intel Xeon).", "r²SCAN relaxation of the cell, 3 runs (20 atoms): 1,412 to 4,923 s each on 16 vCPUs (Intel Xeon).", "r²SCAN bands in the DFT code (20 atoms): 133 s on 16 vCPUs (AMD EPYC)."]}